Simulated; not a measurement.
{"material": "amorphous SiO₂/largely crystalline HfO₂ with an oxide layer of 75% V and 25% Ge", "family": "dipole layers between amorphous silica and largely crystalline hafnia", "design": {"dopant": "Ge", "codopant": "V", "share": 75}, "added_cations_1e14_per_cm2": {"Ge": 1.81, "V": 5.44}, "method": "Learned potentials made this structure. NEP89 quenched the two films, and PET-MAD relaxed them, and then, with every mass set to 25 u, melted the middle of the stack at 5000 K, held it at 3200 K for 4.5 ps, cooled it to 1400 K in 9 ps and then to 100 K, and relaxed it. r²SCAN at 500 eV (PAW, Γ point, dipole correction) then relaxed it for up to 12 steps, towards 0.12 eV/Å. Atoms tagged 0 stayed where the potentials put them, and those tagged 2 moved as one body. The undoped stacks' and crystalline oxides' values were calculated beforehand in the DFT code, with the same PAW files. A threshold shift is the vacuum step of a blank, which is the same stack with a layer of HfO₂, less this stack's.", "check_against_measurements": "This method missed its check: for six elements, differences between mean shifts were 0.32 V off, where 0.25 was allowed and predicting no change gives 0.44. That supports a large change's direction, and not its size. The other quantities are unchecked. No measured shift was compared for Ge. No measured shift was compared for V.", "limits": "There is no silicon channel, gate metal or fixed charge, and the layer was put at the interface by hand. The potentials have no explicit long-range electrostatics. PET-MAD's energies favour large dipoles more than r²SCAN's do, so it probably exaggerates differences between layers. The slab's free faces can set its gap. The melt's height is fixed by an assumed volume for each oxide, which the added thickness mostly repeats.", "note": "This is one small glass. Its step scatters from glass to glass by 0.6 to 1.2 V, depending on the layer, so only the mean of many is a prediction. A state's shares are as the DFT code divides it among the atoms, and another division would give other shares.", "zero_of_the_shifts": "The blank only adds HfO₂ to HfO₂, which should shift nothing, yet its vacuum step lies 0.26 ± 0.05 V from that of the stack with no layer, for an unknown cause. So the zero of these shifts is unsure by about that much, and those from the blank were mostly more negative than the measured ones.", "threshold_shift_of_all_cells_V": {"mean": -0.283, "standard_error": 0.065, "cells": 126, "mean_from_the_stack_with_no_layer": -0.012}, "r2SCAN": {"vacuum_step_hafnia_less_silica_eV": -1.294, "slab_gap_eV": 1.934, "highest_filled_state_shares": {"Si": 0.0, "O": 0.95, "Hf": 0.03, "Ge": 0.02, "V": 0.0}, "lowest_empty_state_shares": {"Si": 0.0, "O": 0.27, "Hf": 0.04, "Ge": 0.0, "V": 0.69}, "threshold_shift_V": -0.727, "largest_force_left_eV_per_angstrom": 0.097, "dopants": {"Ge": {"effective_coordination_number": 4.28, "oxygen_bond_angstrom": 1.783, "share_of_its_oxygens_on_Si": 0.22, "share_of_its_oxygens_on_Hf": 0.67}, "V": {"effective_coordination_number": 3.95, "oxygen_bond_angstrom": 1.715, "share_of_its_oxygens_on_Si": 0.25, "share_of_its_oxygens_on_Hf": 0.62}}, "Si_O_Si_bridges": 44, "oxygens_on_one_Si": 8, "O_O_bonds": 0}, "structure_from_the_learned_potentials": {"cell_angstrom": [10.5, 10.5, 30.0], "elements": "Si O O Si O O Si O O O O O O O O O O O Si Si O Si O O O O Si Si O O Si O O Si Si O Si O Si Si O O O O Si Si O O O O O O O Si Si O O O Si Si Si O O Si O O O Si O O O Si O Hf Hf O Hf O O O Hf O O Hf O O O O O O Hf Hf Hf O O O O Hf O Hf Hf O O Hf Hf O O Hf O Hf Hf O Hf O Hf O Hf O O O O O Hf O O Hf O O O Hf O O O O O O O O O O O Hf O Hf O O O Ge O Ge O O V O O O O O O O V V O V O V O O O O V", "tags": "110110010111001001101111011001000100010100000111100100100011011010001010111222122112212221121211222211121221122221121111221122121121211221221112111111111111111111111111111", "positions_angstrom": [[6.849, 0.087, 11.614], [5.768, 7.571, 9.67], [6.627, 9.704, 5.585], [9.518, 1.239, 11.002], [9.862, 5.165, 9.36], [6.718, 4.893, 7.779], [4.509, 2.993, 8.492], [5.887, 2.93, 9.358], [7.6, 8.615, 7.876], [0.145, 0.876, 12.136], [5.416, 0.743, 12.019], [6.952, 9.767, 10.223], [5.556, 5.339, 5.441], [1.045, 4.351, 6.102], [4.082, 9.542, 9.959], [8.348, 3.036, 8.442], [1.243, 9.675, 5.716], [7.52, 4.83, 10.293], [2.229, 3.933, 12.013], [0.204, 8.68, 6.492], [4.304, 7.718, 11.956], [10.304, 7.518, 12.189], [2.637, 10.406, 12.61], [9.596, 0.07, 9.844], [4.457, 6.346, 7.561], [0.29, 8.359, 10.858], [4.359, 7.971, 10.37], [7.862, 9.688, 6.661], [9.864, 2.401, 6.405], [1.388, 4.466, 10.732], [4.021, 10.445, 8.601], [7.293, 3.114, 5.994], [2.915, 6.08, 5.468], [0.269, 3.864, 9.732], [3.371, 5.82, 8.624], [4.822, 3.277, 6.912], [7.117, 3.914, 9.022], [8.014, 1.219, 11.596], [1.555, 5.878, 6.358], [8.753, 5.898, 10.311], [3.652, 4.265, 9.041], [3.831, 10.454, 5.481], [1.917, 5.953, 7.939], [3.85, 1.557, 8.691], [6.113, 4.17, 6.44], [1.702, 0.808, 11.64], [3.857, 6.515, 14.536], [1.358, 4.196, 13.381], [9.408, 6.228, 11.748], [1.891, 1.73, 6.334], [5.171, 9.845, 7.62], [1.587, 0.034, 10.177], [8.015, 0.734, 7.15], [0.844, 2.901, 6.838], [0.664, 5.491, 14.065], [9.223, 9.119, 5.984], [2.683, 10.059, 7.766], [0.941, 3.118, 8.452], [0.353, 9.524, 9.669], [7.137, 8.37, 9.395], [2.395, 0.167, 6.279], [3.61, 4.775, 12.131], [0.944, 6.792, 13.115], [8.362, 2.306, 6.971], [3.296, 6.89, 9.812], [4.749, 7.971, 5.562], [0.517, 7.113, 6.1], [4.431, 6.442, 5.947], [8.316, 7.37, 9.844], [0.293, 8.938, 8.099], [9.916, 2.732, 10.534], [5.069, 9.499, 6.02], [10.25, 1.856, 19.012], [6.562, 2.084, 20.398], [5.707, 6.64, 15.367], [3.78, 9.085, 22.739], [4.897, 7.336, 23.028], [6.262, 0.333, 24.5], [2.635, 2.122, 18.929], [3.778, 5.59, 22.74], [4.895, 0.335, 23.025], [7.11, 9.494, 12.793], [5.976, 1.543, 16.074], [7.56, 9.079, 24.129], [3.78, 2.087, 22.738], [10.447, 7.265, 20.683], [9.03, 5.582, 22.74], [6.306, 2.079, 22.542], [8.705, 0.329, 24.551], [3.956, 3.337, 16.905], [3.91, 7.55, 18.747], [2.312, 9.083, 24.133], [1.666, 5.578, 20.492], [3.456, 3.837, 24.552], [10.431, 0.35, 20.973], [5.207, 3.786, 20.913], [8.704, 3.828, 24.55], [4.894, 3.838, 23.026], [8.709, 7.331, 24.557], [7.557, 2.078, 24.126], [7.832, 1.476, 16.532], [5.718, 4.887, 18.709], [5.247, 1.979, 18.941], [2.309, 2.086, 24.128], [3.821, 0.419, 19.148], [1.013, 3.836, 24.502], [9.031, 9.079, 22.739], [1.419, 9.14, 20.449], [2.03, 7.089, 17.634], [10.149, 7.331, 23.031], [10.145, 3.83, 23.026], [1.06, 9.074, 22.549], [7.56, 5.58, 24.129], [0.651, 5.122, 18.716], [6.404, 9.177, 20.407], [3.461, 7.338, 24.559], [1.313, 2.116, 20.459], [8.626, 0.075, 17.769], [3.821, 1.816, 14.377], [5.222, 0.372, 20.923], [6.308, 9.077, 22.545], [6.268, 7.331, 24.502], [4.021, 3.739, 19.084], [2.51, 7.441, 20.681], [6.263, 3.834, 24.5], [2.309, 5.586, 24.132], [2.48, 0.368, 20.743], [1.056, 2.079, 22.544], [7.779, 3.686, 20.548], [9.236, 3.872, 19.091], [6.307, 5.581, 22.544], [7.821, 0.443, 20.244], [1.057, 5.58, 22.546], [10.455, 3.811, 20.818], [2.544, 3.788, 20.739], [3.455, 0.337, 24.55], [9.029, 2.078, 22.736], [3.634, 0.651, 17.013], [1.018, 7.33, 24.507], [1.014, 0.335, 24.501], [6.048, 6.008, 13.375], [6.533, 5.396, 20.327], [5.471, 7.278, 20.619], [10.145, 0.33, 23.027], [4.873, 7.169, 17.096], [7.902, 2.63, 18.165], [2.69, 9.22, 18.83], [4.393, 6.19, 12.898], [8.524, 2.838, 15.247], [9.31, 7.351, 19.309], [9.455, 4.601, 17.023], [8.002, 8.388, 19.638], [0.738, 6.188, 17.266], [9.882, 7.248, 17.621], [8.432, 5.794, 19.447], [9.54, 5.259, 14.299], [4.707, 9.793, 14.24], [10.405, 9.357, 19.054], [7.048, 5.149, 15.828], [8.401, 10.482, 15.038], [9.406, 0.274, 19.268], [4.179, 0.447, 13.31], [1.124, 5.719, 15.613], [4.279, 1.889, 16.125], [9.522, 8.468, 13.276], [8.108, 9.105, 14.143], [7.22, 8.037, 15.096], [5.199, 9.303, 18.878], [2.376, 2.311, 11.709], [3.287, 5.613, 19.19], [8.589, 4.51, 15.573]]}, "structure_after_r2SCAN": {"cell_angstrom": [10.5, 10.5, 30.0], "elements": "Si O O Si O O Si O O O O O O O O O O O Si Si O Si O O O O Si Si O O Si O O Si Si O Si O Si Si O O O O Si Si O O O O O O O Si Si O O O Si Si Si O O Si O O O Si O O O Si O Hf Hf O Hf O O O Hf O O Hf O O O O O O Hf Hf Hf O O O O Hf O Hf Hf O O Hf Hf O O Hf O Hf Hf O Hf O Hf O Hf O O O O O Hf O O Hf O O O Hf O O O O O O O O O O O Hf O Hf O O O Ge O Ge O O V O O O O O O O V V O V O V O O O O V", "tags": "110110010111001001101111011001000100010100000111100100100011011010001010111222122112212221121211222211121221122221121111221122121121211221221112111111111111111111111111111", "positions_angstrom": [[7.089, -0.029, 11.652], [5.825, 7.554, 9.649], [6.627, 9.704, 5.585], [9.697, 1.237, 11.05], [9.931, 5.152, 9.371], [6.718, 4.893, 7.779], [4.509, 2.993, 8.492], [5.881, 2.945, 9.364], [7.6, 8.615, 7.876], [0.393, 0.934, 12.124], [5.646, 0.613, 12.002], [7.116, 9.72, 10.23], [5.556, 5.339, 5.441], [1.045, 4.351, 6.102], [4.15, 9.532, 9.953], [8.348, 3.036, 8.442], [1.243, 9.675, 5.716], [7.568, 4.815, 10.29], [2.564, 3.849, 11.799], [0.204, 8.68, 6.492], [4.44, 7.649, 11.939], [10.583, 7.391, 12.067], [2.819, 10.403, 12.602], [9.75, 0.066, 9.897], [4.457, 6.346, 7.561], [0.476, 8.26, 10.741], [4.424, 7.959, 10.356], [7.862, 9.688, 6.661], [9.864, 2.401, 6.405], [1.527, 4.419, 10.686], [4.021, 10.445, 8.601], [7.293, 3.114, 5.994], [2.915, 6.08, 5.468], [0.334, 3.859, 9.75], [3.371, 5.82, 8.624], [4.822, 3.277, 6.912], [7.117, 3.914, 9.022], [8.223, 1.128, 11.704], [1.555, 5.878, 6.358], [8.814, 5.866, 10.319], [3.652, 4.265, 9.041], [3.831, 10.454, 5.481], [1.917, 5.953, 7.939], [3.85, 1.557, 8.691], [6.113, 4.17, 6.44], [1.923, 0.78, 11.577], [4.348, 6.037, 14.403], [1.835, 4.049, 13.244], [9.541, 6.192, 11.725], [1.891, 1.73, 6.334], [5.171, 9.845, 7.62], [1.73, -0.024, 10.149], [8.015, 0.734, 7.15], [0.844, 2.901, 6.838], [1.144, 5.358, 13.867], [9.223, 9.119, 5.984], [2.683, 10.059, 7.766], [0.941, 3.118, 8.452], [0.47, 9.5, 9.65], [7.209, 8.328, 9.397], [2.395, 0.167, 6.279], [3.947, 4.697, 11.826], [1.295, 6.632, 12.862], [8.362, 2.306, 6.971], [3.327, 6.907, 9.801], [4.749, 7.971, 5.562], [0.517, 7.113, 6.1], [4.431, 6.442, 5.947], [8.387, 7.33, 9.832], [0.293, 8.938, 8.099], [9.971, 2.747, 10.562], [5.069, 9.499, 6.02], [11.222, 1.757, 18.804], [7.567, 1.962, 20.082], [6.263, 6.17, 15.089], [4.872, 8.927, 22.487], [5.99, 7.179, 22.776], [7.355, 0.176, 24.248], [3.622, 1.99, 18.695], [4.871, 5.432, 22.487], [5.988, 0.178, 22.773], [7.398, 9.334, 12.78], [6.804, 1.586, 15.729], [8.653, 8.921, 23.876], [4.872, 1.93, 22.485], [11.452, 7.071, 20.476], [10.123, 5.425, 22.488], [7.399, 1.922, 22.29], [9.797, 0.172, 24.298], [4.85, 3.309, 16.699], [4.704, 7.431, 18.4], [3.405, 8.926, 23.88], [2.626, 5.412, 20.203], [4.548, 3.68, 24.3], [11.498, 0.231, 20.691], [6.253, 3.621, 20.643], [9.797, 3.67, 24.297], [5.987, 3.681, 22.773], [9.802, 7.174, 24.304], [8.65, 1.921, 23.874], [8.595, 1.255, 16.418], [6.722, 4.813, 18.492], [6.209, 1.83, 18.653], [3.402, 1.928, 23.875], [4.79, 0.276, 18.907], [2.106, 3.678, 24.249], [10.124, 8.921, 22.487], [2.39, 9.002, 20.186], [2.865, 7.01, 17.321], [11.241, 7.173, 22.779], [11.237, 3.673, 22.774], [2.153, 8.917, 22.296], [8.652, 5.422, 23.876], [1.567, 4.944, 18.383], [7.293, 8.95, 20.175], [4.554, 7.18, 24.306], [2.331, 1.973, 20.211], [9.753, -0.068, 17.49], [4.34, 1.791, 14.276], [6.265, 0.239, 20.64], [7.401, 8.92, 22.292], [7.36, 7.174, 24.25], [5.018, 3.632, 18.852], [3.487, 7.302, 20.332], [7.356, 3.676, 24.248], [3.402, 5.429, 23.879], [3.513, 0.211, 20.511], [2.149, 1.922, 22.292], [8.792, 3.559, 20.384], [10.177, 3.711, 18.922], [7.4, 5.424, 22.291], [8.838, 0.218, 19.988], [2.15, 5.422, 22.294], [11.509, 3.705, 20.564], [3.573, 3.669, 20.489], [4.548, 0.18, 24.298], [10.122, 1.921, 22.484], [4.592, 0.558, 16.79], [2.111, 7.173, 24.255], [2.106, 0.178, 24.249], [6.453, 5.98, 12.999], [7.573, 5.314, 20.104], [6.422, 7.109, 20.528], [11.238, 0.172, 22.774], [5.608, 6.993, 16.742], [8.76, 2.319, 18.159], [3.536, 9.156, 18.508], [4.742, 6.051, 12.699], [9.454, 2.525, 15.205], [10.28, 7.289, 19.124], [9.99, 4.479, 16.888], [8.778, 8.061, 19.371], [1.569, 6.083, 17.023], [10.714, 7.084, 17.393], [9.492, 5.646, 19.321], [10.05, 5.06, 14.148], [4.909, 9.666, 14.183], [11.181, 9.069, 18.99], [7.581, 4.636, 15.486], [8.753, 10.155, 15.051], [10.339, 0.177, 19.055], [4.417, 0.341, 13.266], [1.718, 5.621, 15.353], [5.106, 1.851, 15.903], [9.935, 8.391, 13.188], [8.476, 8.854, 14.045], [7.763, 7.606, 14.892], [6.063, 9.072, 18.644], [2.681, 2.237, 11.481], [4.19, 5.463, 18.842], [9.22, 4.22, 15.427]]}, "run_times": ["melt and quench of 2 cells with the learned potential PET-MAD, 64 runs (171 atoms): 2,425 to 5,981 s each on 4 vCPUs (AMD EPYC, Intel Xeon).", "r²SCAN relaxation, 128 runs (171 atoms): 120 to 1,253 s each on 16 vCPUs (AMD EPYC, Intel Xeon).", "HSE06 single point, 4 runs (171 atoms): 640 to 1,909 s each on 16 vCPUs (AMD EPYC, Intel Xeon)."]}